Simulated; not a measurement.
{"material": "amorphous Si₄₂Y₃₁La₂₇ oxide", "family": "silicate, aluminate and oxynitride glasses", "design": {"Al": 0, "Mg": 0, "Sr": 0, "La": 27, "Y": 31, "Sc": 0, "Ta": 0, "Ti": 0, "nitrogen": 0}, "nominal_atomic_percent": {"Si": 15.5, "Y": 11.44, "La": 9.96, "O": 63.1}, "method": "A learned potential (a NEP fitted to r²SCAN) cooled 16 melts of about 401 atoms from 3682 K at 7 K/ps in LAMMPS. Anions were kept from pairing in the melts, and any percentage of N in the name is of the anions. The densities and neighbours are the potential's, at 300 K, over the 16 that stayed amorphous. The mean coordination counts the anions around a cation, which lie within 3.2 Å of La, 2.1 Å of Si and 3 Å of Y. The neighbours are counted in the same way. The rest are means over small cells, which the potential quenched faster. r²SCAN in the DFT code relaxed the atoms without spin, in a cell whose volume the potential had set, and HSE06 was run on the result. A gap lies between a cell's highest filled and lowest empty levels at Γ, so tail and defect states count. The formation energy is from the elements' crystals and O₂ and N₂ molecules, with no correction. The quench is many orders of magnitude faster than any real melt's, and the glass has no hydrogen or pores, so a deposited film may be denser or lighter. This composition may crystallise or unmix when it is really melted.", "check_against_measurements": {"summary": "This method's density was compared with 56 measurements on bulk silicate, aluminate and oxynitride glasses, of which 23 were new after the potential's last refit. It was 4% low on average and 11% low at worst, in the only glass with Ta, and a change between two glasses was off by 3.7% (root mean square). Only one glass had Ti, and every one with nitrogen also had Mg, Sr, Sc, Y or La. The number density is the same quantity over the known mean mass, so it has the same errors. No deposited film was compared, and nor was any gap, formation energy or coordination number.", "properties": {"density": {"bar": "met", "least_change_taken_as_resolved": "8%"}, "number density": {"bar": "met", "least_change_taken_as_resolved": "8%"}}}, "density_g_per_cm3": {"mean": 4.472, "standard_error": 0.008}, "atoms_per_nm3": {"mean": 70.012, "standard_error": 0.104}, "mean_coordination": {"mean": 5.714, "standard_error": 0.013}, "formation_energy_ev_per_atom": {"mean": -3.44, "standard_error": 0.011}, "r2scan_gap_ev": {"mean": 4.474, "standard_error": 0.062}, "hse06_gap_ev": {"mean": 5.636, "standard_error": 0.061}, "each_glass_density_g_per_cm3": [4.468, 4.454, 4.518, 4.474, 4.437, 4.479, 4.459, 4.515, 4.47, 4.522, 4.476, 4.464, 4.471, 4.395, 4.458, 4.5], "neighbours": {"La": {"O": {"number": 7.347, "distance_angstrom": 2.579}}, "Si": {"O": {"number": 4.0, "distance_angstrom": 1.638}}, "Y": {"O": {"number": 6.611, "distance_angstrom": 2.36}}}, "small_cells": {"asked": 6, "relaxed": 6, "with_hse06": 6, "whose_relaxation_ended_early": 0, "with_crystalline_order": 0}, "run_times": ["a learned potential's quench at 7 K/ps in LAMMPS, 4 melts to a run, 4 runs (401 atoms): 2,683 to 4,030 s each on 4 vCPUs (AMD EPYC, Intel Xeon).", "a learned potential's quench of 6 small cells in LAMMPS (81 atoms): 224 s on 4 vCPUs (AMD EPYC).", "r²SCAN relaxation, 6 runs (79 to 81 atoms): 21 to 36 s each on 16 vCPUs (AMD EPYC).", "r²SCAN single point, 6 runs (79 to 81 atoms): 5 to 12 s each on 16 vCPUs (AMD EPYC, Intel Xeon).", "HSE06 single point, 6 runs (79 to 81 atoms): 11 to 24 s each on 16 vCPUs (AMD EPYC, Intel Xeon)."]}